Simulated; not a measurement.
{"formula": "Ag2CdGeSe4", "space_group": "I-42m", "property": "surface energy and band edges", "of": {"face": "(1 0 3)", "terminations": ["half a plane of Ag, with Se at 0.41 Å beneath it as cut", "half a plane of Ag, with Se at 0.55 Å beneath it as cut"]}, "method": {"name": "r²SCAN+rVV10 on a slab", "program": "dft"}, "notes": ["The cut leaves half of one plane on each side, and a face that ends in a whole plane can have very different values.", "The cut breaks 6.4 Ag–Se (2.62 Å), 1.6 Cd–Se (2.67 Å) and 1.6 Ge–Se (2.38 Å) bonds per nm², for the two new faces together.", "The slab's two sides differ, so its energy and stress are their means, and any pair of numbers is in the order of the terminations.", "The slab is bare and stoichiometric. A learned potential (PET-OMat) chose its cut.", "The remaining notes are on the crystal's structure and ground state.", "r²SCAN+rVV10 puts Cu's and Ag's filled d levels too high, so such a compound's gap is typically 0.6 to 1.1 eV too narrow, and can close."], "caution": "Some of these results are doubtful; see the notes after them.", "structure": {"cell": {"a": 5.856, "c": 12.126}, "sites": [["Ag", "4d", 0, 0.5, 0.25], ["Cd", "2a", 0, 0, 0], ["Ge", "2b", 0, 0, 0.5], ["Se", "8i", 0.2286, 0.2286, 0.3812]], "relaxed_in": "r²SCAN+rVV10", "starting_structure": "a calculated one, made by putting other elements into a structure from the Materials Project or the Crystallography Open Database and relaxing it with the learned potential PET-OMat", "slab": {"atoms": 96, "thickness_A": 20.0, "surface_cell": {"a": 11.07, "b": 11.71, "gamma": 74.7}}}, "values": {"mean_surface_energy_J_per_m2": null, "ionisation_energy_eV": null, "electron_affinity_eV": null}, "ground_state": {"method": "r²SCAN+rVV10", "program": "dft", "energy_above_hull_meV_per_atom": 21, "magnetic_order": "none"}, "notes_on_the_results": {"notes": ["As cut, the slab seems to have an electric field inside, from a polar cut or from charge that passes between its sides, and it wasn't relaxed. Another termination of this face needn't have one. Such a field tilts a slab's levels, and makes its energy depend on its thickness. So its figures are unreliable, and none is given as a value."], "on_the_method": {"known_error": "None applies, since it gives no value."}}, "run_times": {"this_property": ["The learned potential PET-OMat, first guess at the structure, which DFT may not use (8 atoms): 14 s on 4 vCPUs (AMD EPYC).", "The learned potential PET-OMat, screening and relaxations of candidate slabs, 3 runs (at most 128 atoms): from 89 s (1 face) to 5.5 min (13 faces) on 16 vCPUs (Intel Xeon), summing to 9.0 min.", "r²SCAN+rVV10 relaxation in a fixed cell, 7 runs (cell with vacuum): from 35 s (24 atoms, 16 k-points, 4 steps) to 2.5 min (48 atoms, 6 k-points, 8 steps) on 16 vCPUs (AMD EPYC), summing to 12 min.", "r²SCAN+rVV10 single point, 17 runs: from 19 s (32 atoms, 6 k-points, cell with vacuum) to 8.8 min (96 atoms, 25 k-points, cell with vacuum) on 16 vCPUs (AMD EPYC), summing to 35 min.", "r²SCAN+rVV10 single point, 4 runs: from 32 s (8 atoms, 150 k-points) to 92 s (16 atoms, 105 k-points) on 4 vCPUs (AMD EPYC), summing to 3.6 min.", "r²SCAN+rVV10 single point with band energies, 3 runs (cell with vacuum): from 64 s (32 atoms, 25 k-points, bands at 28 k-points) to 4.3 min (64 atoms, 12 k-points, bands at 17 k-points) on 16 vCPUs (AMD EPYC), summing to 8.1 min.", "r²SCAN+rVV10 single point with band energies, 2 runs (8 atoms, bands at 1 k-point): 17 s (75 k-points) and 21 s (5×5×5 k-mesh) on 4 vCPUs (AMD EPYC).", "HSE06 single point with band energies, 2 runs (8 atoms, 75 k-points): 48 s (bands at 3 k-points) and 49 s (bands at 2 k-points) on 16 vCPUs (AMD EPYC).", "HSE06 single point, 3 runs: from 39 s (8 atoms, 75 k-points) to 26 min (32 atoms, 6 k-points, cell with vacuum) on 16 vCPUs (AMD EPYC), summing to 34 min.", "Together these used 27 vCPU-hours.", "These runs were for 5 cuts of its faces together."]}}